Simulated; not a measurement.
{"formula": "FeNi", "space_group": "Fd-3m", "property": "Mössbauer parameters", "of": {"nucleus": "57Fe"}, "method": {"name": "r²SCAN", "program": "dft", "known_error": ""}, "notes": ["The parameters are for atoms at rest. Velocities are for the γ ray of 14.41 keV.", "The isomer shift is against α-iron, at room temperature, from the density at the nucleus by a straight line that is fitted to the measured shifts of 37 sites. A negative field opposes the moment. The field's orbital and dipolar parts are left out. It isn't given as a value for a metal that is under two thirds Fe or has a platinum metal, since in our tests it was 8 to 20 T too small in FeNi, FePt and FeRh, so a small one can even have the wrong sign.", "The remaining notes are on the crystal's structure and ground state.", "r²SCAN puts the magnetic metals Cr, Fe and Co too low in energy beside many of their compounds, so one that has been made can seem unstable, most of all where that element is among its competing phases.", "r²SCAN can give a metal moments that are too large, or that the real one lacks, and can choose the wrong order."], "caution": "The crystal's structure or ground state is in some doubt; see the notes after the results.", "structure": {"origin_choice": 2, "cell": {"a": 5.638}, "sites": [["Fe", "8a", 0.125, 0.125, 0.125], ["Ni", "8b", 0.375, 0.375, 0.375]], "relaxed_in": "r²SCAN", "starting_structure": "a calculated one from the Alexandria database"}, "values": {"sites": {"Fe": {"isomer_shift_mm_per_s": 0.03, "quadrupole_splitting_mm_per_s": 0, "contact_hyperfine_field_T": null, "spin_moment_in_atomic_sphere_μB": 2.93}}}, "ground_state": {"method": "r²SCAN", "program": "dft", "energy_above_hull_meV_per_atom": 98, "magnetic_order": "ferromagnetic"}, "notes_on_the_results": {"notes": ["At Fe the calculation gives a contact hyperfine field of −18.1 T.", "By Löwdin's projections, Fe's d orbitals hold 6.72 electrons. These counts move charge from anions to cations, so they compare only between sites with like neighbours, and to about 0.03 electron.", "The remaining notes are on the crystal's structure and ground state.", "The crystal lies 98 meV per atom above another structure of this formula, a measured one (COD 9010017) in space group P4/mmm."]}, "run_times": {"this_property": ["r²SCAN single point with electric field gradients (4 atoms, 28×28×28 k-mesh, spin-polarised): 40 s on 16 vCPUs (Intel Xeon).", "r²SCAN single point with electric field gradients (4 atoms, 21×21×21 k-mesh, spin-polarised): 60 s on 4 vCPUs (Intel Xeon).", "r²SCAN single point (4 atoms, 17×17×17 k-mesh, spin-polarised): 29 s on 4 vCPUs (Intel Xeon).", "Together these used 17 vCPU-minutes."]}}